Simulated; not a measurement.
{"formula": "TlSH", "space_group": "Cmcm", "property": "refractive index and optical absorption", "method": {"name": "r²SCAN by independent particles, moved to HSE06's gap, without excitons, local fields, phonons or spin–orbit coupling", "program": "dft", "known_error": "In our tests on 54 crystals with direct gaps over 1.2 eV, it missed the refractive index measured below the gap by 3% on average, while Abbe numbers were about a quarter too high, and absorption near the edge was often only half the measured."}, "notes": ["If p, d or f levels of Tl form a band edge, spin–orbit coupling mixes them, which can shrink the spread between polarisations.", "The onsets share the error of HSE06's gap. In our tests on 56 compounds of Tl, Pb or Bi, HSE06 without spin–orbit coupling missed the measured gap by 0.5 eV on average, and was usually too wide.", "The remaining notes are on the crystal's structure and ground state.", "The crystal's relaxation began in space group Ama2 with 6 atoms in the primitive cell, and ended within 0.03 Å of the higher symmetry of space group Cmcm.", "With spin–orbit coupling a gap in r²SCAN is usually too narrow, so it needn't be nearer the real one than the gap without."], "caution": "Some of these results are doubtful; see the notes after them.", "structure": {"cell": {"a": 4.745, "b": 6.572, "c": 8.579}, "sites": [["Tl", "4a", 0, 0, 0], ["H", "4c", 0, 0.4145, 0.25], ["S", "4c", 0, 0.6197, 0.25]], "relaxed_in": "r²SCAN", "starting_structure": "a calculated one from the Open Quantum Materials Database"}, "values": {"refractive_index_at_long_wavelengths": 2.49, "electronic_permittivity": 6.2, "refractive_index_at_589_nm": 2.79, "refractive_index_at_589_nm_by_polarisation": {"along a": 3.03, "along b": 2.38, "along c": 2.92}, "birefringence_at_long_wavelengths": 0.348, "birefringence_at_589_nm": 0.647, "abbe_number": null, "onset_of_direct_absorption_at_1_per_μm_eV": 1.92, "onset_above_band_gap_eV": 0.54, "onset_of_direct_absorption_at_10_per_μm_eV": 2.99, "direct_absorption_at_589_nm_per_μm": 1.3, "efficiency_of_an_ideal_solar_cell_0.5_μm_thick_by_direct_absorption_percent": 16.9}, "ground_state": {"method": "r²SCAN", "program": "dft", "energy_above_hull_meV_per_atom": 16, "magnetic_order": "none"}, "notes_on_the_results": {"notes": ["Every transition is moved up by 0.25 eV, which makes the least direct gap 1.72 eV, as in HSE06. The band gap in HSE06 is 1.38 eV, and without phonons nothing is absorbed between the two.", "The transition across r²SCAN's least direct gap, at Γ, is allowed: its Kane energy 2|p|²/m is 2.09 eV, as a mean over polarisations (0.00 along a, 0.00 along b and 6.3 along c).", "Some polarisation reaches 1 per μm at 1.74 eV, and at 2.95 eV all of them do, a spread of 1.21 eV. By axis, it is first reached at 2.14 eV along a, 2.95 eV along b and 1.74 eV along c.", "Up to 9 eV, the mean ε₂, smoothed by 0.1 eV, has peaks of 9.3 at 4.8 eV and 5.6 at 6.9 eV.", "Light of 589 nm lies above the direct gap, so the index there is the real part of a complex one, which we haven't tested and which can change fast with the wavelength. The mean index rises by 0.1809 from 656 to 486 nm, for an Abbe number of 9.9, which doesn't count, since the crystal absorbs at or near those wavelengths.", "Sunlight (AM1.5G) offers 33.8 mA/cm² above the band gap of 1.38 eV, of which a film 500 nm thick on a mirror, with no reflection at its front, absorbs 17.3 by direct transitions. With only the radiative loss of a perfect absorber with that gap, a film's efficiency would be 16.9%. With so indirect a gap a real film also absorbs with a phonon's help, as silicon does, and could be far more efficient.", "Spin–orbit coupling, which is left out, narrows the least direct gap by 0.15 eV, and may move the onsets by as much.", "The remaining notes are on the crystal's structure and ground state.", "The crystal lies 16 meV per atom above another structure of this formula, one from OQMD in space group Pbcm.", "Without spin–orbit coupling, a narrow gap in r²SCAN of a compound of Sb, Te, Hg or Tl can be too wide as well as too narrow."]}, "run_times": {"this_property": ["HSE06 single point with band energies (6 atoms, 144 k-points, bands at 2 k-points): 13 s on 16 vCPUs (AMD EPYC).", "r²SCAN single point with independent-particle optics (6 atoms, 144 k-points, 72-point k-mesh for the optics, 46 bands, k·p interpolation between the k-points): 45 s on 4 vCPUs (Intel Xeon).", "r²SCAN single point with independent-particle optics (6 atoms, 144 k-points, 1 k-point for the optics, 10 empty bands): 14 s on 4 vCPUs (Intel Xeon).", "Together these used 7.4 vCPU-minutes."]}}